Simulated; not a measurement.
{"formula": "Pt7Ag4", "space_group": "Cm", "property": "relaxed structure and formation energy", "method": {"name": "r²SCAN", "program": "dft", "known_error": "On alloys and other crystals with few anions or none in our tests, it missed measured formation enthalpies by 0.05 eV per atom and volumes by 1.5% on average. Its competing phases and elements may have used any of our builds. Put on one zero, their energies agreed within 0.13 meV per atom in nine of ten, but about one magnetic run in fifty ended in another state."}, "notes": ["A learned potential took the relaxation's first steps, and DFT finished it. No distortion of lower symmetry was looked for, except any that an order of spins or orbitals brings, so the crystal may be unstable against one.", "The values with spin–orbit coupling rest on a further run, with no atom moved. All the others leave it out.", "The hull is built from a list of measured and predicted phases of these elements, in the same method. Most of those were relaxed by a learned potential and then loosely by DFT, which in a few left the potential's cell as it was.", "In our tests the cohesive energies of 22 transition metals missed by 0.4 eV per atom on average, and a compound carries its elements' errors in proportion.", "The states at the Fermi level are averaged over about 0.1 eV.", "A label such as Pt1 counts that element's sites, in the structure's order.", "The formation energy is relative to fcc Pt and fcc Ag."], "values": {"formation_energy_eV_per_atom": -0.015, "energy_above_hull_meV_per_atom": 44, "cohesive_energy_eV_per_atom": 4.67, "band_gap_eV": 0.0, "states_at_fermi_level_per_eV_per_atom": 0.86, "unenhanced_sommerfeld_coefficient_mJ_per_K2_per_mol_of_atoms": 2.03, "density_g_per_cm3": 17.09, "volume_Å3_per_atom": 15.87, "magnetic_order": "none", "formation_energy_with_spin_orbit_eV_per_atom": -0.005, "band_gap_with_spin_orbit_eV": 0.0, "states_at_fermi_level_with_spin_orbit_per_eV_per_atom": 0.84, "dimensions_of_bonding": 3, "is_polar": true, "nearest_neighbours_Å": {"Pt–Ag": 2.75, "Pt–Pt": 2.75, "Ag–Ag": 2.76}, "neighbours": {"Pt1": "9 Pt (2 at 2.75, 5 at 2.77 and 2 at 2.86 Å) and 3 Ag (2 at 2.91 and 1 at 2.92 Å) [cuboctahedron]", "Pt2 and Pt4": "6 Pt at 2.75 to 2.85 Å and 6 Ag at 2.81 to 2.90 Å [cuboctahedron]", "Pt3, Pt5 and Pt6": "8 Pt at 2.75 to 2.91 Å and 4 Ag at 2.76 to 2.90 Å [cuboctahedron]", "Pt7": "3 Ag (1 at 2.75 and 2 at 2.85 Å) and 9 Pt (6 at 2.77, 1 at 2.87 and 2 at 2.91 Å) [cuboctahedron]", "Ag1 and Ag4": "8 Pt at 2.75 to 2.91 Å and 4 Ag at 2.77 to 2.82 Å [cuboctahedron]", "Ag2 and Ag3": "5 Ag at 2.76 to 2.82 Å and 7 Pt at 2.84 to 2.92 Å [cuboctahedron]"}, "lowest_mixture_of_other_formulas": [{"formula": "PtAg", "space_group": "R-3m", "share_of_atoms": 0.727, "formation_energy_eV_per_atom": -0.082, "structure_is_from": "the Materials Project"}, {"formula": "Pt", "share_of_atoms": 0.273}], "energy_above_that_mixture_meV_per_atom": 44}, "structure": {"cell": {"a": 12.49, "b": 2.773, "c": 11.754, "beta": 120.92}, "sites": [["Pt", "2a", 0, 0, 0], ["Pt", "2a", 0.0703, 0, 0.6392], ["Pt", "2a", 0.1638, 0, 0.2713], ["Pt", "2a", 0.3496, 0, 0.5395], ["Pt", "2a", 0.4417, 0, 0.1738], ["Pt", "2a", 0.5305, 0, 0.8161], ["Pt", "2a", 0.7216, 0, 0.092], ["Ag", "2a", 0.264, 0, 0.9065], ["Ag", "2a", 0.6217, 0, 0.4559], ["Ag", "2a", 0.8008, 0, 0.7219], ["Ag", "2a", 0.8946, 0, 0.3591]], "relaxed_in": "r²SCAN", "before_relaxation": {"source": "a calculated one from the Alexandria database", "space_group": "Cm", "cell": {"a": 12.679, "b": 2.784, "c": 11.876, "beta": 121.24}, "sites": [["Pt", "2a", 0, 0, 0], ["Pt", "2a", 0.0712, 0, 0.6381], ["Pt", "2a", 0.1648, 0, 0.2707], ["Pt", "2a", 0.3507, 0, 0.5394], ["Pt", "2a", 0.4423, 0, 0.1735], ["Pt", "2a", 0.5314, 0, 0.8153], ["Pt", "2a", 0.7208, 0, 0.0906], ["Ag", "2a", 0.2643, 0, 0.9062], ["Ag", "2a", 0.6226, 0, 0.4551], ["Ag", "2a", 0.8023, 0, 0.7219], ["Ag", "2a", 0.8947, 0, 0.3579]]}}, "notes_on_the_results": {"notes": ["Another structure of this formula, one from Alexandria in space group C2/m, lies 19 meV per atom below the crystal. That structure has a formation energy of −0.033 eV per atom and 15.9 Å³ per atom, and is listed with 11 atoms in its primitive cell. On its own mesh of k-points, that structure's gap is zero in r²SCAN.", "No lower state came from starting with parallel or opposed spins."]}, "run_times": {"relaxation_and_ground_state": ["The learned potential PET-MAD, first guess at the structure, which DFT may not use (11 atoms): 8 s on 4 vCPUs (Intel Xeon).", "r²SCAN single point, 2 runs (11 atoms): 25 s (54 k-points, spin-polarised) and 29 s (225 k-points, light settings) on 4 vCPUs (Intel Xeon).", "r²SCAN single point, 22 runs (11 atoms): from 21 s to 39 s (both of those: 225 k-points, spin-polarised, light settings) on 16 vCPUs (Intel Xeon), summing to 10 min.", "r²SCAN relaxation, 2 runs (11 atoms): 31 s (225 k-points, 5 steps) and 54 s (576 k-points, 4 steps) on 16 vCPUs (Intel Xeon).", "r²SCAN single point with band energies (11 atoms, 300 k-points, bands at 420 k-points): 87 s on 16 vCPUs (Intel Xeon).", "r²SCAN single point with density of states (11 atoms, 144 k-points, 1,152-point k-mesh for the density of states): 27 s on 16 vCPUs (AMD EPYC).", "r²SCAN+SOC single point with density of states (11 atoms, 144 k-points, 1,152-point k-mesh for the density of states): 2.7 min on 16 vCPUs (Intel Xeon).", "Together these used 4.3 vCPU-hours."]}}